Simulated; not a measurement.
{"formula": "CsYbCoS3", "space_group": "Cmcm", "property": "a calculation that gave no result", "of": {"calculation": "harmonic phonons", "settings": {"functional": "r2SCAN", "listed": true}}, "method": {"name": "harmonic phonons, for the crystal as relaxed in r²SCAN+rVV10", "program": "dft"}, "notes": ["The remaining notes are on the crystal's structure and ground state.", "r²SCAN binds trivalent Yb too weakly, by about 0.6 eV for each Yb atom beyond its usual error, and divalent YbCl₂ by 0.4, in our tests against measurement. It also puts Yb's filled 4f levels too high, which narrows the gap of a compound of divalent Yb or closes it.", "r²SCAN+rVV10 can give a metal moments that are too large, or that the real one lacks, and can choose the wrong order."], "caution": "The crystal's structure or ground state is in some doubt; see the notes after the results.", "structure": {"cell": {"a": 3.918, "b": 15.216, "c": 10.36}, "sites": [["Cs", "4c", 0, 0.263, 0.25], ["Yb", "4a", 0, 0, 0], ["Co", "4c", 0, 0.5372, 0.25], ["S", "4c", 0, 0.9527, 0.25], ["S", "8f", 0, 0.386, 0.5639]], "relaxed_in": "r²SCAN+rVV10", "starting_structure": "a calculated one from the Materials Project"}, "ground_state": {"method": "r²SCAN+rVV10", "program": "dft", "energy_above_hull_meV_per_atom": 0, "magnetic_order": "antiferromagnetic"}, "notes_on_the_results": {"notes": ["It was stopped before it finished.", "The remaining notes are on the crystal's structure and ground state.", "With an open 4f shell on Yb, the crystal may really have a gap: in our tests r²SCAN left none in NaYbS₂, to which HSE06 gave 2.2 eV."]}, "run_times": {"this_calculation": ["r²SCAN+rVV10 single point, with its SCF unconverged, 108 runs (spin-polarised): from 24 min (24 atoms, 144 k-points) to 3.0 h (48 atoms, 72 k-points) on 16 vCPUs (AMD EPYC), summing to 145 h.", "r²SCAN+rVV10 single point, 10 runs (24 atoms, 144 k-points, spin-polarised): 12 to 29 min each on 16 vCPUs (AMD EPYC), summing to 4.1 h.", "r²SCAN+rVV10 single point, 3 runs (24 atoms, 144 k-points, spin-polarised): 14 to 22 min each on 32 vCPUs (AMD EPYC), summing to 51 min.", "Together these used 2420 vCPU-hours."]}}